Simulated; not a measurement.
{"material": "Pm-3m Ti₃InN(110) on I4/m Nb₅Se₄(100)", "family": "joints between two conductors", "design": {"substrate": "Nb5Se4", "film": "Ti3InN", "fit": 1}, "method": "One abrupt interface between two stoichiometric slabs in vacuum, at 0 K, with the film strained to the substrate. Indices are on the axes of each space group's standard setting. Each crystal was relaxed beforehand in r²SCAN+rVV10 in VASP. The learned potential PET-MAD ranked its faces and endings, and with D3 chose the arrangement, and but for magnetic metals and some other magnets set the film's thinning and inner displacements and each slab's far face, which DFT holds as they are. r²SCAN+rVV10 in our DFT code (PAW, 480 eV, dipole correction) relaxed up to 6 Å on each side of the interface, and the same atoms of each slab alone, for up to three pairs of endings. The values are those of the pair with the highest work of separation less the cost of its two cuts, which is the potential's less what the bare slabs gain in DFT.", "check_against_measurements": {"summary": "The works were compared with published values for 30 pairs. The 6 pairs of solid elements, whose values rest on estimated surface energies, were 0.27 J/m² off (root mean square), but the 24 of a metal on a carbide, nitride or boride, mostly measured as liquid drops and then raised by 28% (the median by which the solid metals' calculated surface energies exceed their liquids' measured surface tensions), were 1.3 J/m² too high on average, and their differences hardly beat predicting none (1.15 against 1.26 J/m²). The work functions of 41 faces, nearly all of elements, were 0.31 eV off, and 0.11 eV too low on average. Works between other compounds, and the distance, are unchecked. About a fifth of the library was added after this comparison: most of its magnets, ordered alloys and semimetals, every crystal of over 24 atoms, and those with Pr, Nd or a noble gas.", "properties": {"work of separation": {"bar": "missed, with an error in a change of 1.18 J/m², against a bar of 0.45 and 1.44 for predicting no change", "least_change_taken_as_resolved": "1.45 J/m²"}, "contact potential": {"bar": "missed, with an error in a change of 0.41 eV, against a bar of 0.30 and 0.82 for predicting no change", "least_change_taken_as_resolved": "0.45 eV"}}}, "warnings": ["Nothing tests how far the two crystals would react in time, or whether this interface could be grown. Other faces, endings or oxygen contents can give very different values."], "caution": "Some of these results are doubtful; see the notes after them.", "substrate": {"formula": "Nb5Se4", "space_group": "I4/m", "lattice_lengths_A": [9.904, 9.904, 3.444], "face": "(100)", "cells_in_the_ending": 1, "outer_planes_before_relaxing": "Se, Nb at 0.9 Å, Nb at 1.5 Å, Se at 2.2 Å", "on_the_relaxed_bare_face": "each element's outermost atom lies at a depth of 0.0 Å for Se and 1.4 Å for Nb", "bare_work_function_eV": 4.06}, "film": {"formula": "Ti3InN", "space_group": "Pm-3m", "lattice_lengths_A": [4.179, 4.179, 4.179], "face": "(110)", "cells_in_the_ending": 1, "outer_planes_before_relaxing": "Ti₂, TiInN at 1.5 Å, Ti₂ at 3.0 Å", "on_the_relaxed_bare_face": "each element's outermost atom lies at a depth of 0.0 Å for Ti, 1.1 Å for In and 1.4 Å for N", "note": "The lattice lengths are the unstrained crystal's, and the bare levels the strained film's.", "bare_work_function_eV": 3.49}, "fit": "4 cells of Ti₃InN(110) on 3 of Nb₅Se₄(100), with [1-1-2] along [001], in 102.3 Å² and 161 atoms; the film is strained by +2.6% and +0.9% in the plane and −1.9% along its normal", "values": {"work_of_separation_J_per_m2": 2.18, "shortest_distance_across_A": 2.55, "contact_potential_eV": -0.57}, "standard_errors": {}, "definitions": {"work_of_separation_J_per_m2": "The energy to part the interface into two relaxed slabs, with the film still strained.", "shortest_distance_across_A": "The shortest distance between an atom of the substrate and one of the film.", "contact_potential_eV": "The film's work function less the substrate's, on the bare faces that join."}, "search": ["the learned potential PET-MAD, with D3's dispersion, relaxed 32 placings of 3 pairs of endings, and has a work of separation of 2.51 J/m² for this one", "Nb₅Se₄ ends, before relaxing and in one cell of its face, in Se, Nb at 0.9 Å, Nb at 1.5 Å, Se at 2.2 Å", "Ti₃InN ends, before relaxing and in one cell of its face, in Ti₂, TiInN at 1.5 Å, Ti₂ at 3.0 Å"], "other_endings": ["in the same DFT with Ti₃InN ending in Ti, TiInN at 1.5 Å, Ti₂ at 3.0 Å (the cut goes through a plane of Ti₂, and leaves it partly filled, with Ti), which ranks 0.74 J/m² behind: contact potential −0.87 eV and work of separation 1.40 J/m², with a bare work function of 3.19 eV for Ti₃InN and Ti–Se nearest across (its joined cell's furthest atom, of Se, moved 2.67 Å; less sure, for a rearranged joined cell and the start of a reaction or of mixing)"], "bonding": "shortest distance across 2.55 Å (Ti–Se, the film's atom first); contacts within 1.17 times their covalent radii and 0.7 Å of both atoms' shortest: Ti–Se 15.6 per nm² at 2.55–3.05 Å, Ti–Nb 13.7 per nm² at 2.55–3.23 Å, In–Se 1.0 per nm² at 2.96 Å, In–Nb 1.0 per nm² at 3.01 Å", "structure": {"cell_A": [[-10.333, 0.0, 0.0], [-3.444, -9.904, 0.0], [0.0, 0.0, 40.32]], "symbols": "Se Nb Nb Se Nb Se Nb Nb Se Se Nb Nb Se Nb Se Nb Nb Se Se Nb Nb Se Nb Se Nb Nb Se Se Nb Nb Se Nb Se Nb Nb Se Se Nb Nb Se Nb Se Nb Nb Se Se Nb Nb Se Nb Se Nb Nb Se Se Nb Nb Se Nb Se Nb Nb Se Se Nb Nb Se Nb Se Nb Nb Se Se Nb Nb Se Nb Se Nb Nb Se Ti In N Ti Ti Ti In N Ti Ti Ti In N Ti Ti Ti In N Ti Ti Ti In N Ti Ti Ti In N Ti Ti Ti In N Ti Ti Ti In N Ti Ti Ti In N Ti Ti Ti In N Ti Ti Ti In N Ti Ti Ti In N Ti Ti Ti In N Ti Ti Ti In N Ti Ti Ti In N Ti Ti Ti In N Ti Ti", "substrate_atoms": 81, "positions_from_the_learned_potential_A": [[-6.88, -9.21, 6.69], [-8.61, -0.87, 8.08], [-8.61, -8.3, 8.57], [-10.33, -2.6, 9.32], [-6.88, -0.01, 10.11], [-6.89, -7.18, 10.37], [-8.61, -1.93, 11.28], [-8.61, -8.57, 11.88], [-8.61, -4.4, 12.09], [-10.33, -0.52, 12.82], [-10.33, -6.22, 12.92], [-10.33, -3.02, 13.63], [-8.61, -7.74, 14.31], [-8.61, -4.95, 14.88], [-8.61, -2.16, 15.46], [-10.33, -6.89, 16.13], [-10.32, -3.77, 16.72], [-6.94, -9.34, 17.07], [-8.59, -5.53, 17.67], [-8.51, -1.24, 17.93], [-8.45, -7.9, 18.8], [-10.32, -2.88, 19.06], [-6.84, -0.02, 19.97], [-6.8, -6.36, 20.52], [-8.96, -2.05, 21.06], [-7.82, -8.46, 21.78], [-10.68, -3.67, 22.4], [-3.44, -9.21, 6.69], [-5.16, -0.87, 8.08], [-5.16, -8.3, 8.57], [-6.89, -2.6, 9.32], [-3.44, -0.01, 10.11], [-3.44, -7.18, 10.37], [-5.16, -1.93, 11.28], [-5.16, -8.57, 11.88], [-5.17, -4.4, 12.09], [-6.89, -0.52, 12.82], [-6.89, -6.22, 12.92], [-6.89, -3.02, 13.63], [-5.17, -7.74, 14.31], [-5.17, -4.95, 14.88], [-5.17, -2.16, 15.46], [-6.89, -6.89, 16.13], [-6.88, -3.67, 16.86], [-3.41, -9.3, 17.16], [-5.17, -5.52, 17.66], [-5.24, -1.22, 17.93], [-5.24, -7.94, 18.6], [-6.88, -2.79, 19.45], [-3.33, -0.09, 19.75], [-2.88, -6.37, 20.94], [-4.95, -1.87, 21.17], [-4.86, -8.01, 21.24], [-7.12, -0.93, 22.47], [-10.33, -9.21, 6.69], [-1.72, -0.87, 8.08], [-12.05, -8.3, 8.57], [-3.44, -2.6, 9.32], [-10.33, -0.01, 10.11], [-10.33, -7.18, 10.37], [-1.72, -1.93, 11.28], [-12.05, -8.57, 11.88], [-1.72, -4.4, 12.09], [-3.44, -0.52, 12.82], [-3.44, -6.22, 12.92], [-3.44, -3.02, 13.63], [-12.06, -7.74, 14.31], [-12.06, -4.95, 14.88], [-1.72, -2.16, 15.46], [-3.44, -6.89, 16.13], [-3.46, -3.74, 16.77], [-10.35, -9.2, 17.29], [-12.06, -5.56, 17.68], [-1.75, -1.27, 17.84], [-12.16, -7.94, 18.95], [-3.54, -2.86, 19.18], [-10.37, -0.13, 19.83], [-10.12, -7.34, 20.94], [-1.73, -2.22, 20.79], [-12.36, -8.78, 21.83], [-2.73, -0.49, 22.3], [-12.79, -8.14, 33.63], [-7.63, -0.71, 33.53], [-11.06, -6.89, 33.38], [-10.18, -8.2, 32.21], [-11.96, -5.61, 32.21], [-7.63, -0.72, 30.68], [-12.79, -8.14, 30.67], [-9.35, -9.38, 30.68], [-11.93, -5.66, 29.22], [-10.2, -8.15, 29.22], [-12.78, -8.12, 27.73], [-7.65, -0.7, 27.8], [-11.08, -6.85, 27.81], [-10.24, -8.08, 26.4], [-11.93, -5.69, 26.26], [-7.66, -0.68, 24.93], [-12.78, -8.15, 24.76], [-9.37, -9.35, 25.06], [-12.07, -5.67, 23.21], [-10.08, -8.21, 23.45], [-9.35, -5.67, 33.63], [-7.63, -8.14, 33.53], [-7.61, -4.42, 33.38], [-6.73, -5.72, 32.21], [-8.52, -3.13, 32.21], [-7.63, -8.14, 30.68], [-9.34, -5.66, 30.67], [-5.9, -6.9, 30.68], [-8.49, -3.18, 29.22], [-6.75, -5.67, 29.22], [-9.33, -5.64, 27.75], [-7.62, -8.11, 27.81], [-7.62, -4.41, 27.77], [-6.75, -5.56, 26.24], [-8.47, -3.14, 26.29], [-7.69, -8.07, 24.9], [-9.3, -5.68, 24.82], [-5.9, -6.9, 24.9], [-8.43, -3.06, 23.53], [-6.54, -6.06, 23.15], [-5.9, -3.19, 33.63], [-4.18, -5.67, 33.53], [-4.17, -1.94, 33.38], [-3.29, -3.24, 32.21], [-5.07, -0.66, 32.21], [-4.18, -5.67, 30.68], [-5.9, -3.18, 30.67], [-2.46, -4.43, 30.68], [-5.05, -0.7, 29.22], [-3.31, -3.2, 29.22], [-5.92, -3.19, 27.75], [-4.17, -5.66, 27.76], [-4.17, -2.0, 27.81], [-3.34, -3.22, 26.26], [-5.04, -0.7, 26.47], [-4.15, -5.72, 24.79], [-5.79, -3.27, 24.68], [-2.46, -4.48, 24.79], [-4.89, -0.67, 23.73], [-2.93, -3.02, 23.32], [-2.46, -0.71, 33.63], [-11.07, -3.19, 33.53], [-4.17, -9.37, 33.38], [-10.18, -0.77, 32.21], [-5.07, -8.08, 32.21], [-11.07, -3.19, 30.68], [-2.45, -0.71, 30.67], [-9.35, -1.95, 30.68], [-5.05, -8.13, 29.22], [-10.2, -0.72, 29.22], [-2.46, -0.71, 27.91], [-11.07, -3.19, 27.79], [-4.16, -9.37, 27.82], [-10.23, -0.66, 26.32], [-5.08, -8.13, 26.42], [-11.02, -3.28, 24.94], [-2.44, -0.8, 25.19], [-9.42, -1.85, 24.83], [-5.13, -8.4, 23.72], [-10.54, -1.02, 23.2]], "relaxed_positions_A": [[-6.88, -9.21, 6.69], [-8.61, -0.87, 8.08], [-8.61, -8.3, 8.57], [-10.33, -2.6, 9.32], [-6.88, -0.01, 10.11], [-6.89, -7.18, 10.37], [-8.61, -1.93, 11.28], [-8.61, -8.57, 11.88], [-8.61, -4.4, 12.09], [-10.33, -0.52, 12.82], [-10.33, -6.22, 12.92], [-10.33, -3.02, 13.63], [-8.61, -7.74, 14.31], [-8.61, -4.95, 14.88], [-8.61, -2.16, 15.46], [-10.33, -6.89, 16.13], [-10.34, -3.76, 16.72], [-6.91, -9.35, 17.05], [-8.6, -5.56, 17.67], [-8.55, -1.26, 17.97], [-8.37, -7.92, 18.81], [-10.32, -2.97, 19.11], [-6.83, -0.04, 20.01], [-6.79, -6.35, 20.51], [-8.93, -2.06, 21.07], [-7.8, -8.46, 21.81], [-10.57, -3.75, 22.45], [-3.44, -9.21, 6.69], [-5.16, -0.87, 8.08], [-5.16, -8.3, 8.57], [-6.89, -2.6, 9.32], [-3.44, -0.01, 10.11], [-3.44, -7.18, 10.37], [-5.16, -1.93, 11.28], [-5.16, -8.57, 11.88], [-5.17, -4.4, 12.09], [-6.89, -0.52, 12.82], [-6.89, -6.22, 12.92], [-6.89, -3.02, 13.63], [-5.17, -7.74, 14.31], [-5.17, -4.95, 14.88], [-5.17, -2.16, 15.46], [-6.89, -6.89, 16.13], [-6.89, -3.67, 16.86], [-3.41, -9.31, 17.16], [-5.17, -5.53, 17.65], [-5.22, -1.25, 17.93], [-5.24, -7.96, 18.59], [-6.88, -2.8, 19.43], [-3.32, -0.1, 19.75], [-2.85, -6.39, 20.96], [-4.95, -1.85, 21.19], [-4.81, -7.96, 21.26], [-7.1, -0.97, 22.54], [-10.33, -9.21, 6.69], [-1.72, -0.87, 8.08], [-12.05, -8.3, 8.57], [-3.44, -2.6, 9.32], [-10.33, -0.01, 10.11], [-10.33, -7.18, 10.37], [-1.72, -1.93, 11.28], [-12.05, -8.57, 11.88], [-1.72, -4.4, 12.09], [-3.44, -0.52, 12.82], [-3.44, -6.22, 12.92], [-3.44, -3.02, 13.63], [-12.06, -7.74, 14.31], [-12.06, -4.95, 14.88], [-1.72, -2.16, 15.46], [-3.44, -6.89, 16.13], [-3.45, -3.71, 16.77], [-10.34, -9.19, 17.34], [-12.07, -5.6, 17.69], [-1.71, -1.33, 17.86], [-12.23, -7.96, 18.97], [-3.52, -2.88, 19.19], [-10.38, -0.15, 19.89], [-10.09, -7.38, 20.92], [-1.73, -2.29, 20.85], [-12.32, -8.81, 21.87], [-2.68, -0.47, 22.29], [-12.77, -8.14, 33.7], [-7.61, -0.71, 33.61], [-11.04, -6.89, 33.45], [-10.16, -8.19, 32.29], [-11.94, -5.61, 32.28], [-7.61, -0.71, 30.76], [-12.77, -8.13, 30.74], [-9.33, -9.38, 30.76], [-11.92, -5.65, 29.3], [-10.18, -8.15, 29.29], [-12.79, -8.09, 27.81], [-7.64, -0.67, 27.86], [-11.07, -6.84, 27.85], [-10.26, -8.05, 26.42], [-11.94, -5.65, 26.33], [-7.7, -0.58, 24.99], [-12.8, -8.09, 24.76], [-9.38, -9.28, 25.06], [-12.21, -5.58, 23.24], [-10.04, -8.13, 23.48], [-9.33, -5.66, 33.7], [-7.61, -8.14, 33.61], [-7.59, -4.42, 33.45], [-6.71, -5.72, 32.29], [-8.5, -3.13, 32.28], [-7.61, -8.14, 30.76], [-9.32, -5.66, 30.74], [-5.89, -6.9, 30.76], [-8.47, -3.18, 29.3], [-6.73, -5.67, 29.29], [-9.33, -5.61, 27.79], [-7.62, -8.08, 27.86], [-7.61, -4.39, 27.81], [-6.74, -5.5, 26.28], [-8.46, -3.05, 26.38], [-7.66, -8.02, 25.0], [-9.31, -5.63, 24.81], [-5.9, -6.84, 24.89], [-8.43, -2.99, 23.61], [-6.53, -6.07, 23.12], [-5.88, -3.19, 33.7], [-4.16, -5.66, 33.61], [-4.15, -1.94, 33.45], [-3.27, -3.24, 32.29], [-5.06, -0.65, 32.28], [-4.16, -5.67, 30.76], [-5.88, -3.18, 30.74], [-2.44, -4.42, 30.76], [-5.03, -0.7, 29.3], [-3.29, -3.2, 29.29], [-5.9, -3.15, 27.85], [-4.17, -5.63, 27.81], [-4.16, -1.96, 27.85], [-3.32, -3.19, 26.36], [-5.09, -0.65, 26.52], [-4.17, -5.65, 24.86], [-5.79, -3.18, 24.75], [-2.5, -4.41, 24.82], [-4.87, -0.53, 23.74], [-3.0, -2.91, 23.41], [-2.44, -0.71, 33.7], [-11.05, -3.19, 33.61], [-4.15, -9.37, 33.45], [-10.16, -0.77, 32.29], [-5.06, -8.08, 32.28], [-11.05, -3.19, 30.76], [-2.44, -0.71, 30.74], [-9.33, -1.95, 30.76], [-5.03, -8.13, 29.3], [-10.18, -0.72, 29.29], [-2.47, -0.67, 27.98], [-11.06, -3.17, 27.83], [-4.17, -9.34, 27.86], [-10.25, -0.61, 26.35], [-5.08, -8.04, 26.46], [-11.06, -3.23, 24.98], [-2.47, -0.73, 25.24], [-9.44, -1.82, 24.88], [-5.16, -8.4, 23.75], [-10.53, -0.98, 23.25]], "largest_force_eV_per_A": 0.033}, "notes_on_the_results": {"warnings": ["The joined cell has rearranged, moving an atom of Se in Nb₅Se₄ by 3.2 Å, and another search could end elsewhere.", "The crystals have begun to react or mix, and the values include that. These atoms have lost at least half of their shortest bonds to their own crystal, and are bonded to the other: 1 Se of Nb₅Se₄ (from Nb to Ti)."]}, "run_times": ["structure search with the learned potential PET-MAD and D3 (161 atoms): 401 s on 16 vCPUs (Intel Xeon).", "r²SCAN+rVV10 relaxation of a slab in our DFT code, 5 runs (80 to 161 atoms): 151 to 2,377 s each on 16 vCPUs (Intel Xeon).", "r²SCAN+rVV10 single point of a slab in our DFT code, 2 runs (161 atoms): 342 to 489 s each on 60 vCPUs (Intel Xeon).", "r²SCAN+rVV10 single point of a slab in our DFT code, 3 runs (80 to 81 atoms): 107 to 153 s each on 16 vCPUs (Intel Xeon)."]}